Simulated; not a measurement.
{"formula": "Ca3Ce2ZrN6", "space_group": "C2/m", "property": "relaxed structure and formation energy", "method": {"name": "r²SCAN", "program": "dft", "known_error": "On compounds other than oxides and halides in our tests, it missed measured formation enthalpies by 0.06 eV per atom and volumes by 1.6% on average. Its competing phases and elements may have used any of our builds. Put on one zero, their energies agreed within 0.13 meV per atom in nine of ten, but about one magnetic run in fifty ended in another state."}, "notes": ["A learned potential took the relaxation's first steps, and DFT finished it. No distortion of lower symmetry was looked for, except any that an order of spins or orbitals brings, so the crystal may be unstable against one.", "The hull is built from a list of measured and predicted phases of these elements, in the same method. Most of those were relaxed by a learned potential and then loosely by DFT, which in a few left the potential's cell as it was.", "In our tests the cohesive energies of 22 transition metals missed by 0.4 eV per atom on average, and a compound carries its elements' errors in proportion.", "A label such as Ca1 counts that element's sites, in the structure's order.", "The formation energy is relative to fcc Ca, fcc Ce, ω-Zr (lower in r²SCAN than its usual form) and N₂ molecules.", "Our list of phases has no other structure of this formula, so none was compared.", "The gap in r²SCAN is typically 20 to 30% too narrow, by our tests."], "structure": {"cell": {"a": 6.028, "b": 10.447, "c": 6.002, "beta": 109.53}, "sites": [["Ca", "2a", 0, 0, 0], ["Ca", "4g", 0, 0.337, 0], ["Ce", "4h", 0, 0.167, 0.5], ["Zr", "2d", 0, 0.5, 0.5], ["N", "4i", 0.2535, 0, 0.7178], ["N", "8j", 0.2325, 0.3406, 0.7197]], "relaxed_in": "r²SCAN", "before_relaxation": {"source": "a calculated one from the Alexandria database", "space_group": "C2/m", "cell": {"a": 6.055, "b": 10.496, "c": 6.032, "beta": 109.5}, "sites": [["Ca", "2a", 0, 0, 0], ["Ca", "4g", 0, 0.3371, 0], ["Ce", "4h", 0, 0.167, 0.5], ["Zr", "2d", 0, 0.5, 0.5], ["N", "4i", 0.2522, 0, 0.7177], ["N", "8j", 0.2331, 0.34, 0.7195]]}}, "values": {"formation_energy_eV_per_atom": -1.594, "energy_above_hull_meV_per_atom": 9, "cohesive_energy_eV_per_atom": 5.65, "band_gap_eV": 1.58, "gap_is_direct": false, "least_direct_gap_eV": 1.59, "density_g_per_cm3": 5.37, "volume_Å3_per_atom": 14.84, "magnetic_order": "none", "dimensions_of_bonding": 3, "is_polar": false, "nearest_neighbours_Å": {"Zr–N": 2.28, "Ce–N": 2.4, "Ca–N": 2.51}, "neighbours": {"Ca1": "6 N (4 at 2.53 and 2 at 2.63 Å) [CaN₆ octahedron, angles 82 to 98°]", "Ca2": "6 N (2 at 2.51, 2 at 2.52 and 2 at 2.66 Å) [CaN₆ octahedron, angles 83 to 96°]", "Ce": "6 N at 2.40 Å, 6 Ca (4 at 3.47 and 2 at 3.49 Å), 3 Ce (2 at 3.48 and 1 at 3.49 Å) and 3 Zr at 3.48 Å [CeN₆ octahedron, angles 82 to 96°]", "Zr": "6 N (2 at 2.28 and 4 at 2.29 Å), 6 Ca (4 at 3.45 and 2 at 3.47 Å) and 6 Ce at 3.48 Å [ZrN₆ octahedron, angles 87 to 93°]", "N1": "1 Zr at 2.28 Å, 2 Ce at 2.40 Å and 3 Ca (2 at 2.51 and 1 at 2.63 Å)", "N2": "1 Zr at 2.29 Å, 2 Ce at 2.40 Å and 3 Ca (1 at 2.52, 1 at 2.53 and 1 at 2.66 Å)"}, "shortest_distances_of_other_pairs_Å": {"Ca–Ca": 3.4}, "lowest_mixture_of_other_formulas": [{"formula": "CaCeN2", "space_group": "R-3m", "share_of_atoms": 0.667, "formation_energy_eV_per_atom": -1.522, "structure_is_by_analogy": true}, {"formula": "CaZrN2", "space_group": "R-3m", "share_of_atoms": 0.333, "formation_energy_eV_per_atom": -1.767, "structure_is_from": "the Materials Project"}], "energy_above_that_mixture_meV_per_atom": 9}, "notes_on_the_results": {"notes": ["Through its 6 N, each Ca shares edges with 6 Ca, 4 Ce and 2 Zr, and corners with 4 Ce and 2 Zr. Through its 6 N, Ce shares edges with 6 Ca, 3 Ce and 3 Zr, and corners with 6 Ca. Through its 6 N, Zr shares edges with 6 Ca and 6 Ce, and corners with 6 Ca.", "No moments survive from a start with parallel spins.", "The band gap is indirect, from the zone-boundary point k = (0, 1, 0) to a point near k = (0.72, 0, −0.39). The least direct gap lies at the zone-boundary point k = (0, 1, 0). Here k is in the reciprocal axes of the conventional cell."]}, "run_times": {"relaxation_and_ground_state": ["The learned potential PET-MAD, first guess at the structure, which DFT may not use (12 atoms): 8 s on 4 vCPUs (AMD EPYC).", "r²SCAN single point, 2 runs (12 atoms): 19 s (60 k-points, spin-polarised) and 21 s (6×6×6 k-mesh) on 4 vCPUs (Intel Xeon).", "r²SCAN relaxation (12 atoms, 60 k-points, 5 steps): 16 s on 4 vCPUs (Intel Xeon).", "r²SCAN single point with band energies (12 atoms, 60 k-points, bands at 95 k-points): 13 s on 16 vCPUs (Intel Xeon).", "r²SCAN single point with band energies (12 atoms, 60 k-points, bands at 23 k-points): 11 s on 4 vCPUs (Intel Xeon).", "Together these used 8.5 vCPU-minutes."]}}